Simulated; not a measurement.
{"formula": "Sb2(PO4)3", "space_group": "R-3", "property": "orbital make-up of the electronic states", "method": {"name": "r²SCAN, with Löwdin's projections of the states", "program": "our DFT code", "known_error": "In our tests on 61 crystals, our DFT code and VASP agreed within 0.05 eV on a centre and 1 point on a share nine times in ten, but another choice of orbitals often changes a share by 10 to 60% of itself, and typically moves a centre by 0.1 eV, or by 0.3 for an early metal's d and 0.7 for a metal's p."}, "notes": ["Our DFT code projects the states on free atoms' orbitals, made orthogonal by Löwdin's method, and our own script averages over energy, so counts and shares are approximate.", "A shell's centre is the mean energy of the middle 80% of its filled states, over all its element's atoms, and its marks are the means around their 10% and 90% points. Its count includes its share of the bonds, so a formally empty shell has one too.", "Energies are from the valence-band top, and states are counted down to −12 eV, or −17 for Sb 5s. A shell may have gaps between its marks, so its centre is a mean and needn't be a level. Weight in a distant band can pull a mark far out, and the centre too.", "The shares of the highest filled and the lowest empty state are means over any states that are degenerate with them. Those within 0.3 eV can differ, since a flatter band nearby can outweigh that state.", "The rest of the states lies in shells that aren't named, such as most elements' outer s, or in no orbital, as between the atoms.", "These states are calculated without spin–orbit coupling, which would split Sb 5p.", "The remaining notes are on the crystal's structure and ground state.", "r²SCAN can choose the wrong magnetic order, or give one to a crystal that really has none."], "caution": "Some of these results are doubtful; see the notes after them.", "structure": {"cell": {"a": 8.367, "c": 22.807}, "sites": [["Sb", "6c", 0, 0, 0.1416], ["Sb", "6c", 0, 0, 0.3456], ["P", "18f", 0.0042, 0.2983, 0.2512], ["O", "18f", 0.0265, 0.232, 0.1915], ["O", "18f", 0.0454, 0.836, 0.0842], ["O", "18f", 0.0822, 0.8624, 0.7037], ["O", "18f", 0.0851, 0.8655, 0.3946]], "relaxed_in": "r²SCAN", "starting_structure": "a calculated one from the Materials Project"}, "values": {"filled_shells": {"Sb 5s": {"electrons_per_atom": 1.0, "centre_eV": -9.4, "lower_mark_eV": -13.3, "upper_mark_eV": -0.1}, "Sb 5p": {"electrons_per_atom": 1.1, "centre_eV": -8.37, "lower_mark_eV": -10.8, "upper_mark_eV": -4.6}, "P 3p": {"electrons_per_atom": 1.0, "centre_eV": -7.37, "lower_mark_eV": -9.6, "upper_mark_eV": -4.6}, "O 2p": {"electrons_per_atom": 4.9, "centre_eV": -5.04, "lower_mark_eV": -9.0, "upper_mark_eV": -2.9}}, "shares_within_0.3_eV_of_the_valence_band_top_percent": {"O 2p": 45, "Sb 5s": 39, "P 3p": 3, "Sb 5p": 2, "the rest": 11}, "shares_within_0.3_eV_of_the_conduction_band_bottom_percent": {"Sb 5s": 41, "O 2p": 41, "P 3p": 4, "Sb 5p": 1, "the rest": 13}, "shares_of_the_highest_filled_state_percent": {"O 2p": 47, "Sb 5s": 39, "P 3p": 3, "Sb 5p": 1, "the rest": 11}, "shares_of_the_lowest_empty_state_percent": {"O 2p": 40, "Sb 5s": 40, "P 3p": 1, "the rest": 19}, "other_spins_edge_below_the_valence_band_top_eV": 2.55, "other_spins_edge_above_the_conduction_band_bottom_eV": 1.78, "top_and_bottom_have_opposite_spins": true}, "ground_state": {"method": "r²SCAN", "program": "our DFT code", "energy_above_hull_meV_per_atom": 35, "magnetic_order": "ferromagnetic", "kind_of_order_is_decided_in_this_method": false}, "notes_on_the_results": {"notes": ["What a shell has below the lowest energy that is counted, as in the 2s bands of N, O and F, is left out, so its count can be short. That limit may run through a band here, so the marks and centres of Sb 5p may depend on it.", "The remaining notes are on the crystal's structure and ground state.", "The magnetic order is undecided, since the lowest states are too close to rank with confidence.", "The gap depends on the order: in r²SCAN and on the same k-points, another state, with opposed spins and no net moment, has a gap that is 0.14 eV wider.", "In r²SCAN, a gap as narrow as this crystal's is often half the real one, or less.", "By the formula's charges, its Sb has a partly filled s shell, so in the real crystal those ions may split into two valences, and have no moments. In our tests the lowest forms of BaBiO₃, SrBiO₃ and BiO₂ had two Bi sites and no moments."]}, "run_times": {"this_property": ["Our DFT code, r²SCAN single point with density of states (34 atoms, 5×5×5 k-mesh, 8×8×8 k-mesh for the density of states, spin-polarised): 1.9 min on 16 vCPUs (AMD EPYC)."]}}